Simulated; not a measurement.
{"material": "amorphous SiO₂/largely crystalline HfO₂ with an oxide layer of 75% Ce and 25% Lu", "family": "dipole layers between amorphous silica and largely crystalline hafnia", "design": {"dopant": "Lu", "codopant": "Ce", "share": 75}, "added_cations_1e14_per_cm2": {"Ce": 5.44, "Lu": 1.81}, "method": "Learned potentials made this structure. NEP89 quenched the two films, and PET-MAD relaxed them, and then, with every mass set to 25 u, melted the middle of the stack at 5000 K, held it at 3200 K for 4.5 ps, cooled it to 1400 K in 9 ps and then to 100 K, and relaxed it. r²SCAN at 500 eV (PAW, Γ point, dipole correction) then relaxed it for up to 12 steps, towards 0.12 eV/Å. Atoms tagged 0 stayed where the potentials put them, and those tagged 2 moved as one body. The undoped stacks' and crystalline oxides' values were calculated beforehand in the DFT code, with the same PAW files. A threshold shift is the vacuum step of a blank, which is the same stack with a layer of HfO₂, less this stack's.", "check_against_measurements": "This method missed its check: for six elements, differences between mean shifts were 0.32 V off, where 0.25 was allowed and predicting no change gives 0.44. That supports a large change's direction, and not its size. The other quantities are unchecked. No measured shift was compared for Ce. No measured shift was compared for Lu.", "limits": "There is no silicon channel, gate metal or fixed charge, and the layer was put at the interface by hand. The potentials have no explicit long-range electrostatics. PET-MAD's energies favour large dipoles more than r²SCAN's do, so it probably exaggerates differences between layers. The slab's free faces can set its gap. The melt's height is fixed by an assumed volume for each oxide, which the added thickness mostly repeats.", "note": "This is one small glass. Its step scatters from glass to glass by 0.6 to 1.2 V, depending on the layer, so only the mean of many is a prediction. A state's shares are as the DFT code divides it among the atoms, and another division would give other shares.", "zero_of_the_shifts": "The blank only adds HfO₂ to HfO₂, which should shift nothing, yet its vacuum step lies 0.26 ± 0.05 V from that of the stack with no layer, for an unknown cause. So the zero of these shifts is unsure by about that much, and those from the blank were mostly more negative than the measured ones.", "threshold_shift_of_all_cells_V": {"mean": -0.427, "standard_error": 0.062, "cells": 127, "mean_from_the_stack_with_no_layer": -0.159}, "r2SCAN": {"vacuum_step_hafnia_less_silica_eV": -0.948, "slab_gap_eV": 1.249, "highest_filled_state_shares": {"Si": 0.0, "O": 0.92, "Hf": 0.05, "Lu": 0.02, "Ce": 0.0}, "lowest_empty_state_shares": {"Si": 0.0, "O": 0.04, "Hf": 0.0, "Lu": 0.0, "Ce": 0.96}, "threshold_shift_V": -0.445, "largest_force_left_eV_per_angstrom": 0.933, "dopants": {"Ce": {"effective_coordination_number": 5.13, "oxygen_bond_angstrom": 2.238, "share_of_its_oxygens_on_Si": 0.4, "share_of_its_oxygens_on_Hf": 0.44}, "Lu": {"effective_coordination_number": 5.98, "oxygen_bond_angstrom": 2.233, "share_of_its_oxygens_on_Si": 0.46, "share_of_its_oxygens_on_Hf": 0.54}}, "Si_O_Si_bridges": 42, "oxygens_on_one_Si": 12, "O_O_bonds": 0}, "structure_from_the_learned_potentials": {"cell_angstrom": [10.5, 10.5, 29.0], "elements": "Si O O O O O O O O O Si Si O Si O O O O O Si O O Si Si Si O O Si O O O O O Si Si Si Si O O O Si O Si O O Si O Si O O O O O O O Si Si O O Si O Si Si O O Si O O O O O Si Hf Hf O Hf Hf O O O Hf O Hf O O O O O O O O O O O Hf Hf O O O O O O O O O O O Hf O O O Hf O Hf Hf O Hf O O Hf O Hf Hf O O Hf O O Hf O O Hf Hf O Hf O O O Hf O Hf O O Hf O O O O Lu Ce O O O Ce O O O O Lu Ce O Ce O Ce O O Ce", "tags": "01001000000011111010000110011010001111010101011010101011001001100001111011121212221222222221112211222112122112121211121212221112211121211112122111111111111111111111111", "positions_angstrom": [[1.001, 0.464, 6.136], [0.458, 8.882, 9.768], [0.733, 9.462, 5.509], [10.414, 1.648, 5.795], [2.747, 7.716, 13.998], [9.079, 9.995, 8.473], [3.467, 5.588, 7.348], [7.79, 6.24, 5.148], [2.524, 7.428, 5.523], [0.857, 7.606, 7.461], [3.625, 1.691, 6.6], [9.263, 5.832, 5.731], [6.485, 8.138, 15.195], [1.937, 6.825, 12.91], [7.203, 0.503, 12.104], [9.49, 4.793, 11.811], [8.994, 7.277, 11.068], [1.061, 4.887, 7.698], [1.203, 0.696, 12.53], [0.24, 6.236, 8.091], [2.949, 3.075, 7.086], [9.174, 3.035, 7.828], [0.988, 7.881, 5.858], [9.204, 5.692, 10.529], [2.83, 4.418, 11.248], [4.939, 6.402, 5.2], [7.831, 2.153, 5.77], [10.397, 0.716, 11.681], [0.054, 6.08, 9.674], [4.55, 7.909, 7.28], [4.993, 1.875, 10.013], [6.599, 3.22, 7.828], [0.977, 0.293, 7.742], [2.572, 4.368, 7.961], [7.79, 1.904, 11.586], [0.091, 10.274, 8.988], [1.332, 1.782, 16.123], [7.178, 9.054, 10.296], [10.41, 6.859, 5.138], [4.394, 5.428, 15.516], [3.802, 6.824, 6.315], [7.896, 2.269, 9.996], [9.294, 2.764, 6.204], [8.148, 4.854, 9.566], [5.089, 1.95, 5.932], [5.595, 8.538, 10.538], [2.712, 4.248, 9.597], [7.906, 3.385, 8.805], [4.371, 3.958, 11.587], [3.947, 0.714, 7.833], [9.893, 4.887, 15.95], [9.305, 6.053, 7.355], [0.143, 0.948, 10.088], [6.349, 5.993, 7.31], [2.723, 5.967, 11.758], [5.05, 2.473, 11.526], [7.565, 9.588, 8.804], [6.233, 4.165, 5.373], [1.871, 3.492, 12.192], [6.339, 5.727, 5.703], [6.504, 0.295, 8.578], [4.978, 0.539, 9.087], [10.279, 8.341, 11.157], [2.498, 0.951, 5.688], [7.126, 8.416, 7.785], [6.422, 2.822, 6.241], [9.533, 4.225, 5.478], [10.362, 1.689, 16.855], [5.525, 7.216, 9.585], [6.587, 2.941, 12.061], [4.608, 9.704, 9.953], [5.906, 7.376, 8.015], [3.57, 3.927, 16.574], [4.94, 2.904, 19.768], [5.368, 9.226, 18.039], [8.726, 7.03, 23.433], [6.917, 5.226, 18.39], [1.722, 8.284, 21.849], [3.497, 9.547, 20.154], [1.725, 0.31, 22.043], [3.475, 9.696, 22.332], [5.225, 8.284, 21.851], [8.562, 2.93, 16.389], [10.478, 5.88, 23.856], [3.475, 3.073, 23.804], [8.725, 5.558, 22.047], [10.475, 8.32, 23.805], [5.223, 3.034, 21.847], [6.971, 3.072, 23.803], [6.974, 8.323, 23.808], [3.476, 0.633, 23.857], [8.897, 8.225, 14.014], [5.54, 1.233, 18.856], [1.5, 3.055, 15.091], [3.475, 4.445, 22.332], [10.475, 9.695, 22.335], [3.448, 9.374, 16.273], [0.223, 7.045, 19.166], [10.476, 3.072, 23.802], [6.974, 0.633, 23.862], [1.725, 3.035, 21.847], [7.032, 9.316, 20.094], [4.452, 2.891, 15.108], [3.476, 5.882, 23.86], [3.477, 4.292, 20.283], [8.724, 8.284, 21.851], [5.227, 0.309, 22.043], [8.68, 7.905, 19.588], [3.417, 7.087, 19.581], [5.224, 5.559, 22.044], [0.007, 4.275, 20.248], [6.974, 9.695, 22.337], [1.508, 9.678, 18.157], [1.726, 7.03, 23.431], [1.857, 8.223, 19.721], [8.434, 1.111, 19.241], [5.266, 7.924, 19.643], [8.724, 0.308, 22.048], [6.91, 3.919, 20.089], [5.226, 1.78, 23.431], [8.639, 3.878, 18.195], [8.725, 1.781, 23.432], [5.224, 7.03, 23.433], [6.973, 5.884, 23.857], [8.752, 9.303, 18.068], [7.001, 0.05, 18.208], [4.979, 3.922, 18.006], [10.476, 0.633, 23.858], [1.726, 1.782, 23.43], [7.472, 1.303, 16.688], [10.374, 9.43, 20.222], [1.79, 3.332, 19.654], [6.974, 4.446, 22.332], [0.323, 1.84, 19.577], [10.476, 4.446, 22.332], [8.465, 6.533, 17.924], [6.988, 6.725, 19.95], [1.544, 0.489, 15.178], [9.006, 2.917, 19.843], [1.728, 5.56, 22.041], [10.248, 0.163, 18.63], [3.471, 8.324, 23.802], [8.724, 3.034, 21.849], [0.492, 5.995, 17.386], [0.973, 5.834, 13.772], [10.295, 7.594, 16.245], [0.947, 7.837, 12.108], [5.542, 8.265, 12.099], [3.603, 0.199, 18.27], [8.286, 6.797, 15.588], [5.527, 6.641, 17.897], [9.616, 9.727, 11.785], [9.346, 1.909, 12.146], [10.317, 4.11, 13.649], [4.393, 1.469, 12.548], [1.802, 4.395, 17.86], [7.092, 4.55, 16.346], [7.31, 5.722, 13.909], [2.615, 1.824, 13.508], [7.377, 9.025, 13.0], [8.395, 3.112, 14.427], [4.601, 7.567, 16.129], [2.623, 1.934, 17.108], [6.126, 4.136, 14.337], [2.176, 6.951, 16.824], [3.188, 1.86, 19.648], [1.513, 8.741, 15.614]]}, "structure_after_r2SCAN": {"cell_angstrom": [10.5, 10.5, 29.0], "elements": "Si O O O O O O O O O Si Si O Si O O O O O Si O O Si Si Si O O Si O O O O O Si Si Si Si O O O Si O Si O O Si O Si O O O O O O O Si Si O O Si O Si Si O O Si O O O O O Si Hf Hf O Hf Hf O O O Hf O Hf O O O O O O O O O O O Hf Hf O O O O O O O O O O O Hf O O O Hf O Hf Hf O Hf O O Hf O Hf Hf O O Hf O O Hf O O Hf Hf O Hf O O O Hf O Hf O O Hf O O O O Lu Ce O O O Ce O O O O Lu Ce O Ce O Ce O O Ce", "tags": "01001000000011111010000110011010001111010101011010101011001001100001111011121212221222222221112211222112122112121211121212221112211121211112122111111111111111111111111", "positions_angstrom": [[1.001, 0.464, 6.136], [0.46, 8.9, 9.794], [0.733, 9.462, 5.509], [10.414, 1.648, 5.795], [2.779, 7.617, 13.896], [9.079, 9.995, 8.473], [3.467, 5.588, 7.348], [7.79, 6.24, 5.148], [2.524, 7.428, 5.523], [0.857, 7.606, 7.461], [3.625, 1.691, 6.6], [9.263, 5.832, 5.731], [6.6, 8.623, 15.08], [1.885, 6.763, 12.839], [7.203, 0.676, 12.125], [9.311, 4.943, 11.863], [8.938, 7.344, 10.869], [1.061, 4.887, 7.698], [1.23, 0.632, 12.462], [0.24, 6.236, 8.091], [2.949, 3.075, 7.086], [9.174, 3.035, 7.828], [0.988, 7.881, 5.858], [9.154, 5.739, 10.482], [2.792, 4.383, 11.204], [4.939, 6.402, 5.2], [7.831, 2.153, 5.77], [10.419, 0.726, 11.628], [0.061, 6.019, 9.674], [4.55, 7.909, 7.28], [4.961, 1.904, 9.962], [6.599, 3.22, 7.828], [0.977, 0.293, 7.742], [2.572, 4.368, 7.961], [7.84, 2.048, 11.602], [0.092, 10.27, 8.978], [1.073, 1.655, 15.986], [7.143, 9.123, 10.318], [10.41, 6.859, 5.138], [3.882, 5.34, 15.278], [3.802, 6.824, 6.315], [7.945, 2.282, 9.991], [9.294, 2.764, 6.204], [8.124, 4.866, 9.531], [5.089, 1.95, 5.932], [5.576, 8.571, 10.544], [2.718, 4.186, 9.577], [7.906, 3.385, 8.805], [4.346, 3.992, 11.599], [3.947, 0.714, 7.833], [9.594, 4.79, 15.559], [9.305, 6.053, 7.355], [0.159, 0.965, 10.048], [6.349, 5.993, 7.31], [2.65, 5.945, 11.653], [5.074, 2.524, 11.444], [7.565, 9.588, 8.804], [6.233, 4.165, 5.373], [1.86, 3.44, 12.145], [6.339, 5.727, 5.703], [6.504, 0.295, 8.578], [4.979, 0.539, 9.073], [10.207, 8.363, 11.15], [2.498, 0.951, 5.688], [7.126, 8.416, 7.785], [6.422, 2.822, 6.241], [9.533, 4.225, 5.478], [10.008, 1.455, 16.43], [5.532, 7.246, 9.594], [6.579, 3.088, 11.919], [4.581, 9.729, 9.957], [5.906, 7.376, 8.015], [3.173, 3.956, 16.416], [4.733, 2.6, 19.356], [5.123, 8.987, 17.643], [8.498, 6.694, 22.965], [6.708, 4.901, 17.984], [1.495, 7.948, 21.38], [3.276, 9.158, 19.681], [1.498, -0.027, 21.575], [3.247, 9.36, 21.864], [4.997, 7.948, 21.382], [8.193, 2.617, 15.937], [10.251, 5.544, 23.388], [3.247, 2.737, 23.335], [8.498, 5.221, 21.578], [10.248, 7.984, 23.337], [4.996, 2.698, 21.379], [6.744, 2.736, 23.334], [6.747, 7.986, 23.34], [3.249, 0.297, 23.389], [8.679, 7.806, 13.597], [5.336, 1.06, 18.2], [1.348, 2.952, 15.008], [3.248, 4.109, 21.864], [10.248, 9.359, 21.866], [3.382, 9.161, 15.945], [-0.097, 6.743, 19.03], [10.248, 2.736, 23.333], [6.747, 0.297, 23.393], [1.498, 2.699, 21.379], [6.791, 9.031, 19.65], [4.035, 2.761, 15.051], [3.248, 5.546, 23.391], [3.19, 3.922, 19.801], [8.497, 7.948, 21.382], [5.0, -0.027, 21.574], [8.445, 7.63, 19.236], [3.353, 6.676, 19.201], [4.996, 5.223, 21.575], [-0.2, 3.902, 19.759], [6.747, 9.359, 21.868], [1.273, 9.432, 17.745], [1.499, 6.693, 22.962], [1.751, 7.782, 19.169], [8.142, 0.84, 18.655], [5.09, 7.647, 19.206], [8.497, -0.028, 21.579], [6.712, 3.59, 19.649], [4.998, 1.444, 22.962], [8.414, 3.593, 17.733], [8.497, 1.444, 22.964], [4.997, 6.694, 22.964], [6.746, 5.547, 23.388], [8.486, 8.968, 17.625], [6.752, -0.247, 17.617], [4.702, 3.874, 17.715], [10.248, 0.296, 23.389], [1.499, 1.446, 22.962], [7.181, 0.94, 16.036], [10.09, 9.137, 19.772], [1.57, 2.856, 19.186], [6.746, 4.11, 21.864], [0.028, 1.45, 19.224], [10.249, 4.11, 21.863], [8.407, 6.167, 17.591], [6.743, 6.397, 19.511], [1.61, 0.4, 15.131], [8.768, 2.596, 19.388], [1.5, 5.224, 21.572], [9.964, -0.172, 18.235], [3.244, 7.987, 23.334], [8.497, 2.698, 21.38], [0.026, 5.795, 17.213], [1.02, 5.763, 13.761], [10.033, 7.42, 15.922], [0.836, 7.791, 12.127], [5.5, 8.354, 12.116], [3.388, -0.05, 17.958], [8.051, 6.761, 15.34], [5.616, 6.517, 17.209], [9.584, 9.77, 11.789], [9.426, 1.964, 12.089], [10.281, 4.048, 13.56], [4.483, 1.563, 12.552], [1.426, 4.298, 17.546], [6.742, 4.136, 15.997], [6.151, 6.099, 14.144], [2.628, 1.744, 13.498], [7.302, 9.235, 13.004], [8.241, 3.09, 14.03], [4.69, 7.536, 15.509], [2.067, 1.883, 17.29], [5.582, 4.116, 14.138], [1.75, 6.999, 17.079], [3.101, 1.422, 19.519], [1.389, 8.543, 15.534]]}, "run_times": ["melt and quench of 2 cells with the learned potential PET-MAD, 64 runs (167 atoms): 2,022 to 11,481 s each on 4 vCPUs (AMD EPYC, Intel Xeon).", "r²SCAN relaxation, 128 runs (167 atoms): 419 to 11,751 s each on 16 vCPUs (AMD EPYC, Intel Xeon).", "HSE06 single point, 4 runs (167 atoms): 603 to 1,278 s each on 16 vCPUs (AMD EPYC, Intel Xeon)."]}